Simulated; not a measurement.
{"formula": "Ti8ON7", "space_group": "Fm-3m", "property": "plasma frequency and Fermi velocity", "method": {"name": "r²SCAN", "program": "The DFT code and BoltzTraP2 26.3.1", "known_error": "In our tests on 28 metals, its plasma frequencies missed the measured ones by 13% in the median and were mostly too high, most of all in the magnets Fe and FeSn, at 1.7 and 2.6 times the measured."}, "notes": ["BoltzTraP2 interpolated the bands from 328 irreducible k-points. The sums over the Fermi surface are at 300 K, without spin–orbit coupling. The plasma frequency is Drude's, unscreened. All electrons are taken to have one mean free path λ, which isn't calculated. Correlations that make electrons heavier are left out."], "values": {"plasma_frequency_eV": 4.52, "rms_fermi_velocity_1e5_m_per_s": 4.41, "resistivity_times_mean_free_path_1e-16_ohm_m2": 11.4}, "structure": {"cell": {"a": 8.483}, "sites": [["Ti", "8c", 0.25, 0.25, 0.25], ["Ti", "24e", 0.2612, 0, 0], ["O", "4a", 0, 0, 0], ["N", "4b", 0.5, 0.5, 0.5], ["N", "24d", 0, 0.25, 0.25]], "relaxed_in": "r²SCAN", "starting_structure": "an ordered model of a disordered alloy, made by putting other elements into a structure from the Materials Project or the Crystallography Open Database and relaxing it with the learned potential PET-OMat"}, "ground_state": {"method": "r²SCAN", "program": "dft", "energy_above_hull_meV_per_atom": 2, "magnetic_order": "none"}, "run_times": {"this_property": ["r²SCAN single point with band energies, 2 runs (16 atoms, 7×7×7 k-mesh): 8 s (bands at 29 k-points) and 12 s (bands at 56 k-points) on 4 vCPUs (AMD EPYC).", "r²SCAN single point with band energies, 5 runs (16 atoms, 7×7×7 k-mesh): from 6 s (bands at 145 k-points) to 14 s (bands at 320 k-points) on 16 vCPUs (AMD EPYC), summing to 53 s.", "BoltzTraP2, band interpolation and Boltzmann transport, 4 runs (16 atoms): from 5 s (6 bands, 56 irreducible k-points) to 7 s (7 bands, 328 irreducible k-points) on 4 vCPUs (Intel Xeon), summing to 25 s.", "Together these used 17 vCPU-minutes."]}}